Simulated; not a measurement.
{"material": "amorphous As₃₀Ge₁₁Si₁₁Te₄₈", "nominal_atomic_percent": {"As": 30.0, "Ge": 11.0, "Si": 11.0, "Te": 48.0}, "how_its_cells_were_made": "A learned potential (a NEP) cooled 6 melts of about 100 atoms (starting temperature 1200 K) at 0.7 K/ps, under 0.3 GPa, and another, PET-MAD, annealed them. VASP, in r²SCAN+rVV10 without spin, then relaxed each glass's atoms and volume at 0 K. The melts were cooled under a load, which was chosen to bring six trial glasses near their measured densities. So fast a quench leaves more disorder than a real glass has, and the composition may really crystallise or unmix.", "cell": "Number 3 of 6. One cell's values scatter about the glass's.", "atoms_in_the_cell": {"As": 30, "Ge": 11, "Si": 11, "Te": 48}, "structure": {"method": "A learned potential's quench, last relaxed in r²SCAN+rVV10 by our DFT code.", "cubic_cell_side_angstrom": 14.766, "positions_angstrom": {"As": [[4.02, 1.14, 8.9], [7.56, 11.97, 6.36], [3.55, 3.45, 6.03], [6.14, 5.75, 4.28], [10.34, 13.97, 2.0], [7.14, 5.53, 7.21], [10.28, 1.14, 13.83], [10.95, 3.46, 14.47], [13.09, 11.69, 3.57], [12.3, 2.94, 1.73], [0.3, 6.27, 3.08], [9.53, 9.71, 8.84], [5.84, 7.75, 2.83], [8.02, 11.07, 12.03], [8.53, 8.06, 10.36], [12.08, 0.72, 12.14], [13.93, 12.17, 11.33], [8.85, 2.62, 3.17], [11.1, 2.48, 10.64], [12.54, 11.49, 9.37], [10.75, 12.81, 10.57], [5.38, 4.11, 2.57], [6.94, 6.79, 0.78], [11.7, 9.24, 11.75], [8.61, 11.83, 9.72], [3.18, 13.21, 11.66], [3.07, 5.01, 2.57], [8.26, 1.63, 12.38], [0.08, 13.36, 4.25], [5.05, 4.8, 8.44]], "Ge": [[3.84, 13.1, 3.33], [0.0, 12.04, 6.39], [1.25, 12.85, 10.15], [6.16, 12.19, 0.47], [7.49, 11.8, 3.96], [5.18, 9.19, 13.63], [11.26, 13.26, 4.25], [14.64, 6.2, 11.7], [2.7, 0.54, 0.02], [0.46, 5.86, 5.57], [4.4, 12.22, 6.94]], "Si": [[2.86, 0.71, 10.96], [10.88, 1.41, 2.83], [3.71, 7.18, 1.86], [8.06, 9.75, 6.94], [13.76, 1.38, 0.69], [3.81, 5.49, 4.81], [9.1, 3.9, 1.16], [13.41, 7.73, 0.18], [13.44, 4.76, 8.98], [6.24, 8.2, 9.83], [13.98, 9.92, 12.12]], "Te": [[8.17, 3.11, 6.92], [12.95, 13.77, 0.84], [12.11, 0.9, 4.96], [13.16, 13.56, 7.84], [5.27, 10.15, 11.13], [14.03, 2.19, 13.06], [0.77, 8.47, 10.78], [12.78, 7.47, 2.64], [9.08, 5.9, 8.98], [9.49, 10.29, 3.17], [10.04, 12.77, 6.63], [1.91, 11.26, 8.11], [9.17, 0.85, 9.98], [6.97, 3.62, 14.56], [12.31, 2.61, 8.32], [4.77, 2.11, 4.16], [2.62, 7.09, 6.37], [5.11, 10.83, 3.52], [6.08, 2.66, 9.55], [9.08, 8.35, 5.08], [3.38, 14.31, 5.58], [13.21, 6.46, 7.1], [4.99, 14.59, 1.36], [13.41, 9.99, 5.59], [0.99, 4.5, 10.02], [12.16, 5.75, 10.94], [14.5, 9.99, 14.58], [3.75, 11.09, 14.54], [11.15, 7.7, 13.79], [10.78, 11.44, 12.9], [1.61, 12.06, 2.58], [9.87, 4.18, 4.98], [3.47, 2.24, 12.89], [9.32, 6.35, 1.79], [5.25, 13.61, 9.08], [4.87, 6.28, 10.62], [1.25, 1.73, 1.83], [7.13, 13.36, 12.89], [0.61, 0.58, 9.72], [5.77, 8.7, 7.41], [1.32, 13.48, 13.61], [0.08, 5.73, 14.28], [7.68, 14.27, 3.35], [8.3, 4.29, 12.2], [0.91, 3.28, 5.72], [7.64, 9.11, 14.49], [3.9, 6.95, 14.07], [1.73, 8.46, 2.78]]}}, "density": {"method": "The volume that VASP's r²SCAN+rVV10 gave after the learned potential's quench.", "known_error": "It was about 4% under the measured density in 32 chalcogenide glasses and films.", "g_per_cm3": 4.89}, "thermal_conductivity": {"method": "Calculated by the harmonic theory of Allen and Feldman, in r²SCAN+rVV10 without spin, by our plane-wave PAW DFT code. That relaxed the cell's atoms again at its volume, to 0.003 eV/Å, and found its force constants by perturbation theory, at 300 eV and Γ. They were interpolated to 4×4×4 wavevectors, with the long-ranged forces of the Born charges. A mode's diffusivity sums its couplings to the others by the heat flux, and we gave that sum's delta function a Gaussian's standard deviation of 0.36 meV, which is four spacings of the lower half of the modes. The modes have Bose–Einstein statistics, and the structure is frozen at every temperature. Anharmonicity, the long free paths of sound waves, any electrons' heat and a film's interfaces are left out.", "known_error": "It usually reads low, and it failed its check on changes. For about 35 chalcogenide glasses and films at room temperature, it gave a median of about 0.75 of the measured value, and 0.6 to 1.15 for eight in ten. Most bulk selenides read about 0.7, as did Ge₂Sb₂Te₅, the best-measured film, while one laboratory's films and two Te-rich glasses mostly read high. It followed the changes among bulk Ge–Ga–Se glasses, but among like tellurides it did worse than assuming none. Other temperatures are unchecked, and many such glasses soften or crystallise below 600 K.", "at_300_k_w_per_m_k": 0.128, "along_x_y_and_z_at_300_k_w_per_m_k": [0.123, 0.118, 0.143], "by_temperature_w_per_m_k": {"100 K": 0.119, "150 K": 0.124, "200 K": 0.126, "250 K": 0.128, "300 K": 0.128, "400 K": 0.129, "500 K": 0.129, "600 K": 0.129}}, "dielectric_response": {"method": "Perturbation theory in r²SCAN+rVV10 by our DFT code, on one shifted k-point, with the ions' part from the harmonic modes at Γ. One soft mode can dominate that part in a cell.", "known_error": "These weren't checked against measurements, and defect levels in a quenched cell's gap can inflate them. In 99 chalcogenide cells the electronic constant was a median 6% above that of a method in VASP, and the static one 9%. In this cell, the program warned that the k-points may be too few for this response.", "electronic_dielectric_constant": 11.8, "static_dielectric_constant": 17.4, "mean_born_charges_e": {"As": 0.31, "Ge": 2.05, "Si": 1.72, "Te": -1.06}}, "run_times": ["r²SCAN+rVV10 relaxation, perturbation theory with a field and Allen–Feldman sums in our DFT code (100 atoms): 1,200 s on 16 vCPUs (AMD EPYC)."]}